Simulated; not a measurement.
{"formula": "Cs2PtHg", "space_group": "P-3m1", "property": "Bader charges", "method": {"name": "r²SCAN, with Bader's analysis of the density", "program": "our DFT code", "known_error": "In our tests on over 100 crystals, our DFT code's and VASP's mean charges of an element differed by 0.01 e in the median, and by about 0.3 e at most, in perchlorates, where our DFT code's match a calculation with all the electrons."}, "notes": ["A Bader charge is not an oxidation state: in a salt it's usually smaller, and in an alloy it also counts how the atoms share the space.", "Our own script averages the atoms' charges, and gives any maximum of the density on a bond between two like atoms of a non-metal or metalloid to those atoms.", "Electrons between the atoms, as in an electride, count as an atom's unless the density has a maximum there.", "The values leave out spin–orbit coupling."], "values": {"mean_charges_e": {"Cs": 0.67, "Pt": -1.02, "Hg": -0.33}, "mean_basin_volumes_Å3": {"Cs": 42.6, "Pt": 38.0, "Hg": 40.5}}, "structure": {"cell": {"a": 5.965, "c": 5.315}, "sites": [["Cs", "2d", "1/3", "2/3", 0.1904], ["Pt", "1a", 0, 0, 0], ["Hg", "1b", 0, 0, 0.5]], "relaxed_in": "r²SCAN", "starting_structure": "a calculated one from the Alexandria database"}, "ground_state": {"method": "r²SCAN", "program": "our DFT code", "energy_above_hull_meV_per_atom": 0, "magnetic_order": "none"}, "notes_on_the_results": {"notes": ["The remaining notes are on the crystal's structure and ground state.", "Spin–orbit coupling takes the ground state's density of states at the Fermi level from 0.35 to 0.27 per eV per atom."]}, "run_times": {"this_property": ["Our DFT code, r²SCAN single point with Bader charges (4 atoms, 1,440 k-points): 10 s on 4 vCPUs (AMD EPYC)."]}}